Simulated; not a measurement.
{"formula": "TeSe2", "space_group": "R-3m", "property": "point defect", "of": {"defect": "Sn on Te's site"}, "method": {"name": "HSE06 supercell at one k-point, with the atoms held where r²SCAN+rVV10 left them after a search in PBEsol, and corrected for its size", "program": "VASP 6.6.1, with our DFT code for the band gap and the permittivities, and pydefect 0.10.1 for the correction", "known_error": "This sort of defect wasn't checked systematically, but donors' levels deeper than 0.1 eV were 0.3 eV from measured ones on average, and anion vacancies' 0.5 eV."}, "notes": ["Charges from 0 to −2 were calculated, in a supercell of 48 atoms whose images lie 11.0 Å apart. There, at one mean-value k-point, away from Γ, VASP relaxed nine defect structures with PBEsol, and then, with r²SCAN+rVV10, the best at each charge that the defect held. A relaxation stops, often at its first step in the second functional, once it is predicted to gain under 4 meV more in the first or 8 meV in the second, and that gain is counted. One that runs out of steps may have up to 50 meV left. The size correction (after Kumagai and Oba) uses a static permittivity of 10 to 165 by axis, from our DFT code's perturbation theory with r²SCAN. That functional gives this crystal a direct gap of only 0.25 eV, so the permittivity is a rough one, from a coarse k-mesh that avoids the points of high symmetry.", "Only the nearest neighbours are listed, so longer bonds may be left out.", "The remaining notes are on the crystal's structure and ground state.", "The ground state's two gaps alone don't show whether spin–orbit coupling has inverted the bands.", "With spin–orbit coupling a gap in r²SCAN+rVV10 is usually too narrow, unless the bands are inverted, so it needn't be nearer the real one than the gap without."], "caution": "The crystal's structure or ground state is in some doubt; see the notes after the results.", "structure": {"cell": {"a": 3.937, "c": 18.792}, "sites": [["Te", "3a", 0, 0, 0], ["Se", "6c", 0, 0, 0.2448]], "relaxed_in": "r²SCAN+rVV10", "starting_structure": "a calculated one from the Alexandria database"}, "values": {"host_band_gap_eV": 0.41, "stable_charges": [0], "further_charges_may_be_stable": true, "transition_levels": []}, "ground_state": {"method": "r²SCAN+rVV10", "program": "our DFT code", "energy_above_hull_meV_per_atom": 19, "magnetic_order": "none"}, "notes_on_the_results": {"notes": ["VASP then ran HSE06 on one of the defect's structures and on the perfect cell, with the atoms held. Those are the states that were stable in r²SCAN or might become so, and the hybrid hasn't tested any other charge. The valence-band top is the perfect cell's highest level, moved by r²SCAN's step from its k-point to the true top, and the gap of 0.4 eV is HSE06's by our DFT code. These values leave out spin–orbit coupling, which narrows the ground state's gap by 0.12 eV.", "The defect is neutral at every Fermi level, with no level found in the gap. No positive state was found to be stable in the gap. No negative state was found to be stable in the gap.", "Counting from the valence-band top, the study from r²SCAN+rVV10's energies, in the same gap, has no level in the gap.", "At a charge of 0, it has 6 Se at 2.71 to 2.75 Å, where Te had 6 Se at 2.82 Å.", "No run was made at a positive charge, since the search stops where PBEsol shows no level of the defect's own for more holes, so such a state isn't ruled out.", "The remaining notes are on the crystal's structure and ground state.", "The crystal lies 19 meV per atom above another structure of this formula, one from the Materials Project in space group C2, whose strongest bonds, judged by their lengths, form chains.", "In r²SCAN+rVV10, a gap as narrow as this crystal's is often half the real one, or less."]}, "run_times": {"this_property": ["Our DFT code, r²SCAN single point, 2 runs (3 atoms): 6 s (108 k-points) and 6 s (500 k-points) on 4 vCPUs (AMD EPYC).", "Our DFT code, r²SCAN single point with band energies, 5 runs (3 atoms, 256 k-points): from 5 s (bands at 15 k-points) to 9 s (bands at 156 k-points) on 4 vCPUs (AMD EPYC), summing to 31 s.", "Our DFT code, HSE06 single point with band energies, 2 runs (3 atoms, 196 k-points, bands at 3 k-points): 26 to 27 s each on 16 vCPUs (AMD EPYC).", "Our DFT code, r²SCAN DFPT permittivity and Born charges with their ground state (3 atoms, 108 k-points): 91 s on 4 vCPUs (AMD EPYC).", "Our DFT code, r²SCAN DFPT Γ-point phonons with their ground state (3 atoms, 108 k-points): 2.6 min on 4 vCPUs (AMD EPYC).", "pydefect, finite-size charge corrections, 8 runs: 3 to 4 s each on 4 vCPUs (AMD EPYC), summing to 26 s.", "Its runs, timed or not, include those on the perfect crystal, and the semilocal search for the defect's structures."]}}